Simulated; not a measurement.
{"formula": "Rb4TlCl5", "space_group": "I4/m", "property": "electric field gradients and quadrupole couplings", "method": {"name": "r²SCAN+rVV10", "program": "dft", "known_error": "In our tests on 74 crystals, 83 quadrupole couplings of various elements lay typically 10% from the measured ones, and within 25% four times in five, though small ones can be far off."}, "notes": ["The gradients are for atoms at rest. Vzz is the tensor's principal value of largest size. A coupling is the size of eQVzz/h, for the isotope's tabulated quadrupole moment Q (Stone, IAEA, INDC(NDS)-0833, 2021). A site's number counts its element's sites in the structure's order.", "Spin–orbit coupling is left out, which can move the gradients at and beside Tl. In our tests it moved some heavy elements' by next to nothing, and Bi's in Bi₂Se₃ by over half.", "We haven't compared a gradient at Tl with measurement, so the known error doesn't cover it.", "The remaining notes are on the crystal's structure and ground state.", "Without spin–orbit coupling, the gap in r²SCAN+rVV10 of a halide of Tl or Pb is typically about 10% too narrow.", "With spin–orbit coupling a gap in r²SCAN+rVV10 is usually too narrow, so it needn't be nearer the real one than the gap without."], "structure": {"cell": {"a": 10.286, "c": 6.506}, "sites": [["Rb", "8h", 0.2011, 0.4002, 0], ["Tl", "2a", 0, 0, 0], ["Cl", "2b", 0, 0, 0.5], ["Cl", "8h", 0.0982, 0.703, 0]], "relaxed_in": "r²SCAN+rVV10", "starting_structure": "a calculated one from the Alexandria database"}, "values": {"sites": {"Rb": {"Vzz_1e21_V_per_m2": 0.47, "asymmetry": 0.23, "isotope": "87Rb", "quadrupole_coupling_size_MHz": 1.5, "highest_NQR_line_MHz": 0.758}, "Tl": {"Vzz_1e21_V_per_m2": 1.21, "asymmetry": 0.0}, "Cl1": {"Vzz_1e21_V_per_m2": 2.76, "asymmetry": 0.0, "Vzz_axis": "along c (towards a neighbouring Tl)", "isotope": "35Cl", "quadrupole_coupling_size_MHz": 5.46, "highest_NQR_line_MHz": 2.73}, "Cl2": {"Vzz_1e21_V_per_m2": 1.4, "asymmetry": 0.02, "Vzz_axis": "at right angles to c (along its bonds to Rb and Tl)", "isotope": "35Cl", "quadrupole_coupling_size_MHz": 2.77, "highest_NQR_line_MHz": 1.38}}}, "ground_state": {"method": "r²SCAN+rVV10", "program": "dft", "energy_above_hull_meV_per_atom": 11, "magnetic_order": "none"}, "notes_on_the_results": {"notes": ["By Löwdin's projections, Cl1's p orbital along the axis of Vzz holds 1.83 electrons, and the two across it 1.93 each on average; Cl2's p orbital along the axis of Vzz holds 1.88 electrons, and the two across it 1.93 each on average. These counts move charge from anions to cations, so they compare only between sites with like neighbours, and to about 0.03 electron. In our tests an imbalance of under 0.2 electron followed the gradient poorly."]}, "run_times": {"this_property": ["r²SCAN+rVV10 single point with electric field gradients (10 atoms, 108 k-points): 17 s on 4 vCPUs (Intel Xeon).", "r²SCAN+rVV10 single point (10 atoms, 108 k-points): 33 s on 4 vCPUs (Intel Xeon).", "Together these used 3.3 vCPU-minutes."]}}